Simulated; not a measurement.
{"formula": "MgCd4Se5", "space_group": "I-4", "property": "Seebeck coefficient against doping and temperature", "of": {"carriers": "holes"}, "method": {"name": "Boltzmann equation at a constant relaxation time, on HSE06's bands with spin–orbit coupling, as our own script fitted them to its levels and r²SCAN's", "program": "The DFT code and BoltzTraP2 26.3.1", "known_error": "In our only tests with gaps over 1 eV in r²SCAN, on three oxides and TiCoSb, whose gaps reach 2.2 eV, it fell short of all 14 measured coefficients, typically by a third."}, "notes": ["BoltzTraP2 interpolated the bands from 144 k-points that symmetry leaves distinct, and misses further points near the edges by about 1 meV.", "Each mass is that of one parabolic band with as many holes and the same conductivity or Seebeck coefficient.", "The values without an axis are for grains of all orientations side by side.", "While one sign of carrier conducts, the coefficient depends on how the relaxation time changes with energy, and not on its length. The second set of values has scattering in proportion to the density of states, which in doped crystals missed measurements by more, nearly always falling short, and sometimes had the wrong sign.", "The highest power factor is sought among the dopings of 10¹⁷ to 10²¹ per cm³ that give the coefficient the carriers' own sign, and leave the Fermi level within 0.5 eV of the gap.", "Doping only moves the Fermi level in the static crystal's bands, which is crude at 10²¹ per cm³. Phonon drag and polarons are left out, and whether the crystal can be so doped or so heated isn't calculated.", "The remaining notes are on the crystal's structure and ground state.", "The gap in r²SCAN+rVV10 is typically 20 to 30% too narrow, by our tests."], "values": {"net_doping_per_cm3": [1e+18, 1e+19, 1e+20, 1e+21], "seebeck_coefficient_microvolt_per_K": {"300 K": [523, 326, 148, 49], "600 K": [622, 425, 235, 93], "900 K": [684, 486, 293, 127]}, "seebeck_coefficient_with_scattering_by_density_of_states_microvolt_per_K": {"300 K": [463, 269, 101, 18], "600 K": [557, 360, 172, 41], "900 K": [613, 415, 222, 65]}, "seebeck_coefficient_by_axis_microvolt_per_K": {"a": {"300 K": [522, 326, 148, 49], "600 K": [622, 424, 234, 91], "900 K": [683, 485, 291, 124]}, "c": {"300 K": [523, 327, 148, 49], "600 K": [623, 425, 235, 96], "900 K": [687, 489, 296, 133]}}, "conductivity_over_relaxation_time_1e18_per_ohm_m_s": {"300 K": [0.034, 0.34, 3.3, 27], "600 K": [0.031, 0.31, 3.0, 26], "900 K": [0.029, 0.29, 2.8, 25]}, "conductivity_over_relaxation_time_by_axis_1e18_per_ohm_m_s": {"a": {"300 K": [0.034, 0.34, 3.3, 27], "600 K": [0.031, 0.31, 3.0, 26], "900 K": [0.029, 0.28, 2.8, 24]}, "c": {"300 K": [0.034, 0.34, 3.3, 27], "600 K": [0.031, 0.31, 3.0, 26], "900 K": [0.029, 0.29, 2.8, 25]}}, "fermi_level_below_the_valence_band_top_eV": {"300 K": [-0.09, -0.03, 0.05, 0.24], "600 K": [-0.24, -0.12, 0.01, 0.23], "900 K": [-0.42, -0.24, -0.05, 0.2]}, "conductivity_mass_in_electron_masses": {"300 K": [0.83, 0.83, 0.86, 1.0], "600 K": [0.9, 0.91, 0.93, 1.1], "900 K": [0.99, 0.99, 1.0, 1.1]}, "seebeck_mass_in_electron_masses": {"300 K": [1.3, 1.3, 1.3, 1.6], "600 K": [1.4, 1.4, 1.4, 1.6], "900 K": [1.5, 1.5, 1.5, 1.6]}, "highest_power_factor_over_relaxation_time_1e10_W_per_m_K2_s": {"300 K": 7.2, "600 K": 23, "900 K": 40}, "doping_at_that_power_factor_per_cm3": {"300 K": 1e+20, "600 K": 8e+20, "900 K": 9e+20}, "seebeck_coefficient_at_that_power_factor_microvolt_per_K": {"300 K": 130, "600 K": 105, "900 K": 137}, "gap_of_these_bands_eV": 1.81}, "structure": {"cell": {"a": 9.589, "c": 6.065}, "sites": [["Mg", "2a", 0, 0, 0], ["Cd", "8g", 0.1003, 0.2984, 0.5008], ["Se", "2c", 0, 0.5, 0.25], ["Se", "8g", 0.0973, 0.8044, 0.757]], "relaxed_in": "r²SCAN+rVV10", "starting_structure": "a calculated one, made by putting other elements into a structure from the Materials Project or the Crystallography Open Database and relaxing it with the learned potential PET-OMat"}, "ground_state": {"method": "r²SCAN+rVV10", "program": "dft", "energy_above_hull_meV_per_atom": 6, "magnetic_order": "none"}, "notes_on_the_results": {"notes": ["The bands are r²SCAN's, corrected by a fit to HSE06's own levels at 36 k-points. Near the edges the fit misses a point that is left out of it by about 1 meV, on average.", "The bands have a gap of 1.81 eV, against a gap of 1.39 eV in r²SCAN with spin–orbit coupling.", "Within 0.3 eV of their top, the valence bands have maxima at Γ (one valley, shared by 2 bands)."]}, "run_times": {"this_property": ["r²SCAN single point, 2 runs (10 atoms): 7 s (32 k-points) and 14 s (160 k-points) on 4 vCPUs (AMD EPYC).", "r²SCAN single point with band energies, 2 runs (10 atoms, 32 k-points): 7 s (bands at 3 k-points) and 23 s (bands at 45 k-points) on 4 vCPUs (AMD EPYC).", "r²SCAN+SOC single point with band energies, 5 runs (10 atoms, 32 k-points): from 13 s (bands at 6 k-points) to 48 s (bands at 75 k-points) on 16 vCPUs (AMD EPYC), summing to 2.3 min.", "Gaussian-process model of a hybrid's correction to the bands, 3 runs: 1 s each on 4 vCPUs (AMD EPYC), summing to 3 s.", "HSE06+SOC single point with band energies, 5 runs (10 atoms, 3×3×3 k-mesh, bands at 6 k-points, light settings): 91 s to 1.8 min each on 32 vCPUs (AMD EPYC), summing to 8.1 min.", "BoltzTraP2, band interpolation and Boltzmann transport (10 atoms, 14 bands, 144 irreducible k-points): 9 s on 4 vCPUs (AMD EPYC).", "BoltzTraP2, band interpolation and search for valleys (10 atoms, 14 bands, 144 irreducible k-points): 5 s on 4 vCPUs (AMD EPYC).", "Together these used 5.0 vCPU-hours."]}}